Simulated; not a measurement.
{"formula": "Mo9Se11", "space_group": "Cmcm", "property": "band gap", "method": {"name": "HSE06, without phonons or spin–orbit coupling", "program": "dft", "known_error": "In our tests HSE06 left no gap in two magnets that are measured to have one of about 1 eV or more."}, "notes": ["The calculation keeps the crystal's symmetry, so it could miss a gap that needs orbitals or charges to order, or atoms to pair.", "Spin–orbit coupling, which is left out, can open a gap in a partly filled 4d or 5d shell.", "An atomic sphere holds only a third to three quarters of a 4d or 5d ion's spin.", "The remaining notes are on the crystal's structure and ground state.", "A real form can lie above another if it is made at high pressure or temperature. DFT can also misrank two forms, as r²SCAN puts rutile above anatase, and hcp Co above bcc."], "caution": "The crystal's structure or ground state is in some doubt; see the notes after the results.", "values": {"band_gap_eV": 0.0, "sizes_of_the_largest_moments_within_atomic_spheres_μB": {"Mo": 0.34}}, "structure": {"cell": {"a": 12.064, "b": 13.185, "c": 11.221}, "sites": [["Mo", "4c", 0, 0.1462, 0.25], ["Mo", "8f", 0, 0.3202, 0.13], ["Mo", "8g", 0.1881, 0.3788, 0.25], ["Mo", "16h", 0.1898, 0.2071, 0.1302], ["Se", "4c", 0, 0.4879, 0.25], ["Se", "8f", 0, 0.1495, 0.019], ["Se", "8g", 0.1442, 0.763, 0.25], ["Se", "8g", 0.1779, 0.0395, 0.25], ["Se", "16h", 0.1735, 0.3803, 0.0195]], "relaxed_in": "r²SCAN", "starting_structure": "a calculated one from the Materials Project"}, "ground_state": {"method": "r²SCAN", "program": "dft", "energy_above_hull_meV_per_atom": 60, "band_gap_eV": 0.0, "magnetic_order": "antiferromagnetic", "kind_of_order_is_decided_in_this_method": false}, "notes_on_the_results": {"notes": ["The remaining notes are on the crystal's structure and ground state.", "Another structure of this formula, a measured one (COD 4327371) in space group P6_3/m, lies 8 meV per atom below the crystal.", "The magnetic order is undecided, since the lowest states are too close to rank with confidence. DFT often gives a metal weak moments that the real one lacks, so this one's may not be real."]}, "run_times": {"this_property": ["HSE06 single point with band energies (40 atoms, 4 k-points, bands at 8 k-points, spin-polarised): 43 min on 32 vCPUs (AMD EPYC).", "PBEsol+U single point, 6 runs (40 atoms, 4 k-points, spin-polarised): 39 to 90 s each on 4 vCPUs (AMD EPYC), summing to 7.3 min.", "PBEsol+U search for the lowest filling of the orbitals (40 atoms, 4 k-points, spin-polarised, light settings): 43 min on 16 vCPUs (AMD EPYC).", "HSE06 single point, with its SCF unconverged, 2 runs (40 atoms, 4 k-points, spin-polarised): 9.2 to 18 min each on 16 vCPUs (AMD EPYC).", "Together these used 42 vCPU-hours."]}}